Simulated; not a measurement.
{"formula": "Li2SrSnS4", "space_group": "I-42m", "property": "relaxed structure and formation energy", "method": {"name": "r²SCAN", "program": "dft", "known_error": "On compounds other than oxides and halides in our tests, it missed measured formation enthalpies by 0.06 eV per atom and volumes by 1.6% on average. Its competing phases and elements may have used any of our builds. Put on one zero, their energies agreed within 0.13 meV per atom in nine of ten, but about one magnetic run in fifty ended in another state."}, "notes": ["A learned potential took the relaxation's first steps, and DFT finished it. No distortion of lower symmetry was looked for, except any that an order of spins or orbitals brings, so the crystal may be unstable against one.", "The values with spin–orbit coupling rest on a further run, with no atom moved. All the others leave it out.", "The hull is built from a list of measured and predicted phases of these elements, in the same method. Most of those were relaxed by a learned potential and then loosely by DFT, which in a few left the potential's cell as it was.", "Our list of phases has no other structure of this formula, so none was compared.", "The gap in r²SCAN is typically 20 to 30% too narrow, by our tests."], "structure": {"cell": {"a": 6.693, "c": 8.011}, "sites": [["Li", "4d", 0, 0.5, 0.25], ["Sr", "2a", 0, 0, 0], ["Sn", "2b", 0, 0, 0.5], ["S", "8i", 0.2074, 0.2074, 0.3289]], "relaxed_in": "r²SCAN", "before_relaxation": {"source": "a measured one from the Crystallography Open Database", "space_group": "I-42m", "cell": {"a": 6.659, "c": 7.918}, "sites": [["Li", "4d", 0, 0.5, 0.25], ["Sr", "2a", 0, 0, 0], ["Sn", "2b", 0, 0, 0.5], ["S", "8i", 0.2066, 0.2066, 0.3287]]}}, "values": {"formation_energy_eV_per_atom": -1.426, "energy_above_hull_meV_per_atom": 0, "cohesive_energy_eV_per_atom": 3.93, "band_gap_eV": 2.98, "gap_is_direct": true, "least_direct_gap_eV": 2.98, "density_g_per_cm3": 3.23, "volume_Å3_per_atom": 22.43, "magnetic_order": "none", "formation_energy_with_spin_orbit_eV_per_atom": -1.425, "band_gap_with_spin_orbit_eV": 2.99, "least_direct_gap_with_spin_orbit_eV": 2.99, "dimensions_of_bonding": 3, "is_polar": false, "nearest_neighbours_Å": {"Sn–S": 2.39, "Li–S": 2.48, "Sr–S": 3.09}, "neighbours": {"Li": "4 S at 2.48 Å [LiS₄, with angles of 94 and 151°]", "Sr": "8 S (4 at 3.09 and 4 at 3.29 Å) [SrS₈ triangular dodecahedron]", "Sn": "4 S at 2.39 Å [SnS₄ tetrahedron]", "S": "1 Sn at 2.39 Å, 2 Li at 2.48 Å and 2 Sr at 3.09 and 3.29 Å"}, "shortest_distances_of_other_pairs_Å": {"Li–Sr": 3.9, "Li–Sn": 3.9}, "lowest_mixture_of_other_formulas": [{"formula": "Li2SnS3", "space_group": "Cc", "share_of_atoms": 0.75, "formation_energy_eV_per_atom": -1.052, "structure_is_by_analogy": true}, {"formula": "SrS", "space_group": "Fm-3m", "share_of_atoms": 0.25, "formation_energy_eV_per_atom": -2.464, "structure_is_from": "the Materials Project"}], "energy_above_that_mixture_meV_per_atom": -21}, "measured": ["Measured at an unlisted temperature: a = 6.659 Å and c = 7.918 Å (Wu et al., Chemical Science, 2019; COD 1550653). The relaxed volume is 2.2% larger. In the measured cell, the relaxed fractional coordinates put every atom within 0.01 Å of its measured place.", "The measured optical gap is 3.1 eV, at an unstated temperature, from the absorption edge, taken here to be of the form with space group I-42m (Wu et al., Chemical Science, 2019).", "Measured: band gap 3.1 eV (tetragonal).", "Measured: density 3.296 g/cm³ (tetragonal, calculated from X-ray cell).", "Measured: volume 21.94 Å³/atom (296 K, diffraction)."], "notes_on_the_results": {"notes": ["Through its 4 S, Li shares edges with 4 Sr, and corners with 4 Li (Li–S–Li 145°) and 4 Sn. Through its 8 S, Sr shares edges with 8 Li and 2 Sn, and corners with 8 Sr and 4 Sn. Through its 4 S, Sn shares edges with 2 Sr, and corners with 8 Li and 4 Sr.", "The formation energy is relative to bcc Li, fcc Sr (ferromagnetic in r²SCAN, unlike the real metal; the moments lower that metal by about 8 meV per Sr atom), grey Sn and orthorhombic S₈.", "The Li₂SnS₃ in the mixture lies 8 meV per atom below a measured form, which is in space group C2/c (COD 4002128).", "The relaxed crystal is itself among the listed phases, and the Materials Project or the COD lists a sample in its space group.", "No moments survive from a start with parallel spins.", "The band gap is direct, at the zone-boundary point k = (0, 0, 1). Here k is in the reciprocal axes of the conventional cell."]}, "run_times": {"relaxation_and_ground_state": ["r²SCAN single point, 3 runs (8 atoms): from 5 s (45 k-points) to 9 s (75 k-points, spin-polarised) on 4 vCPUs (AMD EPYC), summing to 20 s.", "r²SCAN relaxation (8 atoms, 75 k-points, 5 steps): 9 s on 4 vCPUs (AMD EPYC).", "r²SCAN single point with band energies, 2 runs (8 atoms, 75 k-points): 6 s (bands at 10 k-points) and 10 s (bands at 59 k-points) on 4 vCPUs (AMD EPYC).", "r²SCAN+SOC single point with band energies (8 atoms, 45 k-points, bands at 8 k-points): 12 s on 4 vCPUs (AMD EPYC).", "Together these used 3.8 vCPU-minutes."]}}